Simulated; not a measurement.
{"formula": "Cd4Te2SeS", "space_group": "I-42m", "property": "orbital make-up of the electronic states", "method": {"name": "r²SCAN+rVV10, with Löwdin's projections of the states", "program": "our DFT code", "known_error": "In our tests on 61 crystals, our DFT code and VASP agreed within 0.05 eV on a centre and 1 point on a share nine times in ten, but another choice of orbitals often changes a share by 10 to 60% of itself, and typically moves a centre by 0.1 eV, or by 0.3 for an early metal's d and 0.7 for a metal's p."}, "notes": ["Our DFT code projects the states on free atoms' orbitals, made orthogonal by Löwdin's method, and our own script averages over energy, so counts and shares are approximate.", "A shell's centre is the mean energy of the middle 80% of its filled states, over all its element's atoms, and its marks are the means around their 10% and 90% points. Its count includes its share of the bonds, so a formally empty shell has one too.", "In our tests against measurement (in arXiv:1505.05245 and arXiv:2007.11150), r²SCAN put the d states of Zn and Cd 1.6 to 3.2 eV too high.", "Energies are from the valence-band top, and states are counted down to −17 eV. A shell may have gaps between its marks, so its centre is a mean and needn't be a level. Weight in a distant band can pull a mark far out, and the centre too.", "The shares of the highest filled and the lowest empty state are means over any states that are degenerate with them. Those within 0.3 eV can differ, since a flatter band nearby can outweigh that state.", "These states are calculated without spin–orbit coupling, which would split Se 4p and Te 5p.", "The remaining notes are on the crystal's structure and ground state.", "Without spin–orbit coupling, a narrow gap in r²SCAN+rVV10 of a compound of Sb, Te, Hg or Tl can be too wide as well as too narrow.", "With spin–orbit coupling a gap in r²SCAN+rVV10 is usually too narrow, so it needn't be nearer the real one than the gap without."], "caution": "Some of these results are doubtful; see the notes after them.", "structure": {"cell": {"a": 6.262, "c": 12.422}, "sites": [["Cd", "8i", 0.2426, 0.2426, 0.3871], ["Te", "4d", 0, 0.5, 0.25], ["Se", "2a", 0, 0, 0], ["S", "2b", 0, 0, 0.5]], "relaxed_in": "r²SCAN+rVV10", "starting_structure": "a calculated one from the Alexandria database"}, "values": {"filled_shells": {"Cd 4d": {"electrons_per_atom": 10.0, "centre_eV": -8.16, "lower_mark_eV": -8.4, "upper_mark_eV": -7.8}, "Te 5s": {"electrons_per_atom": 1.9, "centre_eV": -10.66, "lower_mark_eV": -11.0, "upper_mark_eV": -7.0}, "Te 5p": {"electrons_per_atom": 5.1, "centre_eV": -1.84, "lower_mark_eV": -4.4, "upper_mark_eV": -0.5}, "Se 4p": {"electrons_per_atom": 5.2, "centre_eV": -2.21, "lower_mark_eV": -4.6, "upper_mark_eV": -0.8}, "S 3p": {"electrons_per_atom": 5.2, "centre_eV": -2.61, "lower_mark_eV": -5.0, "upper_mark_eV": -1.2}}, "shares_within_0.3_eV_of_the_valence_band_top_percent": {"Te 5p": 67, "Se 4p": 15, "S 3p": 11, "Cd 4d": 5, "the rest": 3}, "shares_within_0.3_eV_of_the_conduction_band_bottom_percent": {"Te 5s": 11, "Te 5p": 6, "Se 4p": 3, "S 3p": 2, "the rest": 78}, "shares_of_the_highest_filled_state_percent": {"Te 5p": 69, "Se 4p": 12, "S 3p": 12, "Cd 4d": 5, "the rest": 2}, "shares_of_the_lowest_empty_state_percent": {"Te 5s": 13, "the rest": 86}}, "ground_state": {"method": "r²SCAN+rVV10", "program": "our DFT code", "energy_above_hull_meV_per_atom": 26, "magnetic_order": "none"}, "notes_on_the_results": {"notes": ["At the conduction-band bottom the band is so light that few k-points lie near it, so the shares within 0.3 eV of it may be off by 10 points.", "The rest of the states lies in shells that aren't named, such as most elements' outer s, or in no orbital, as between the atoms. At the conduction-band bottom it is so large that the named shells are a poor description. Most metals' empty p shells aren't projected on, so their neighbours' counts and shares take in part of that weight."]}, "run_times": {"this_property": ["Our DFT code, r²SCAN+rVV10 single point with density of states (8 atoms, 6×6×6 k-mesh, 10×10×10 k-mesh for the density of states): 25 s on 16 vCPUs (AMD EPYC)."]}}